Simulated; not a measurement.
{"film": "amorphous GeSe", "guest": "Ba", "method": "Plane-wave PAW DFT in our DFT code, at Γ, in fixed periodic cells with one added atom of the guest. Many starts were proposed by a learned potential, and r²SCAN found every structure here, with a cutoff of 330 eV, coarse grids and a held total spin. Energies are single points at those structures, with a free spin and the program's search for lower electronic states, in r²SCAN, r²SCAN+rVV10 and PBEsol at 570 eV, and in HSE06 and DD-PBE0 at 510 eV. (The cutoffs are smooth, and the program's warnings quote their upper ends, 10% higher.) Another method may prefer another site, spin or path than r²SCAN's. DD-PBE0 is PBE0 with 1/ε∞ of exact exchange, here 0.11. A full shell with a wide gap was tested for a magnetic state only in r²SCAN. There is no spin–orbit coupling, and no thermal or zero-point term. A cell's highest filled and lowest empty Kohn–Sham levels are given where they lie at the guest, shifted for its images, which can put them outside the gap.", "cells": "The film is modelled by 6 periodic cells, with no surface, which were chosen from 10 for a low energy and a wide gap. First a learned NEP potential quenched them from the melt at a median rate of about 0.5 K/ps under 0.3 GPa, and the learned PET-MAD-S 1.6 annealed those. r²SCAN, in an earlier build of our DFT code, then aged each by keeping whichever of over 100 local disturbances lowered it, and r²SCAN+rVV10 relaxed it to zero stress. This record uses 2 of them.", "check_against_measurements": "We found no measured energy of solution or charge level to check these against. In As₂Se₃, cells with Cu, Ag or Au are stablest at −1 at mid-gap, while tracers of all three drift as about +1 in the real glass. In HSE06, +1 lies under 0.1 eV higher (4% of the gap or less). The guest's Bader charge is nearly the same at both, so the glass holds the two further electrons. Ten ions' bonds in silica, two silicate glasses and As₂Se₃ were a mean of 3.7% from those in X-ray absorption, and mostly too long, which missed our mark of 3%. The measured ions have compensating charges nearby, which these lack, and six are in a glass of another composition.", "known_errors": "Cells scatter by a median 0.14 eV, and in 10 trials another seed's first search moved the stablest energy by a mean of 0.15 eV (each about 6% of a typical one), and at worst by 0.65 eV. In cells four times as large, 9 energies at charge +1 moved by a mean of 0.02 eV (about 1%), 16 at +2 by 0.10 eV (2%), and 10 at higher charges by 0.25 eV (5%), and at worst by 0.53 eV. About a tenth of charged sites have a potential that is centred away from the guest, and can be further off. VASP's r²SCAN, at the same structures, differed from 21 energies of solution by a mean of 0.04 eV (1.5%). A search twice as hard found a site over 0.1 eV lower for 16 of 81 charges, and ended that much higher for 3. Real films have rarer and deeper sites, and other defects, than a few small cells do, and their density may differ.", "film_alone": {"atoms_in_a_cell": {"Ge": 52, "Se": 52}, "density_g_per_cm3": 4.72, "r²SCAN_permittivity_at_Γ_as_a_median_of_three_cells": {"static": 15.19, "optical": 8.98}, "gap_at_Γ_eV": {"r²SCAN": 0.98, "r²SCAN+rVV10": 0.97, "PBEsol": 0.78, "HSE06": 1.33, "DD-PBE0": 1.3}}, "definitions": "An energy of solution is that of moving one atom from its own crystal (bcc Ba, relaxed in each semilocal method on a dense mesh), or from the vacuum, to the lowest site found in a cell. Any electrons go to or from the middle of that method's gap. A real contact sets another Fermi level, and each eV higher adds the charge × 1 eV, so a negative energy needn't mean that the metal dissolves. A charge is the whole cell's, and needn't be the guest's oxidation state. Its images are corrected by Kumagai and Oba's scheme. Charges from 0 to +2 were tried. A learned potential relaxed over 100 starts in a cell, in its voids and its bonds, and at each charge r²SCAN relaxed the lowest few and some others. The guest replaces no atom, so a slow reaction with the film could end lower. A charge has values only if r²SCAN leaves no loose electron, hole or spin in the film in at least half of the cells, though the film's own bonds may take up or give a pair of electrons. A level under 0 or over the gap lies in a band. Two of the film's atoms count as bonded up to 0.33 Å over their covalent radii's sum, unless both are Si, Ge, B or P and they share two or more N, O or C neighbours. A bond is listed as broken or made only if their distance also changes by over 0.5 Å, and a metal's contacts with metals, Si or Ge aren't listed.", "stablest_charge_at_mid-gap": {"r²SCAN": "0", "r²SCAN+rVV10": "0", "PBEsol": "0", "HSE06": "0", "DD-PBE0": "0"}, "its_mean_energy_of_solution_eV": {"from_its_crystal": {"r²SCAN": -3.81, "r²SCAN+rVV10": -4.06, "PBEsol": -3.53}, "from_the_free_atom": {"r²SCAN": -5.82, "r²SCAN+rVV10": -6.26, "PBEsol": -5.64, "HSE06": -5.37, "DD-PBE0": -5.15}}, "references'_moments_μB": {"an_atom_of_its_crystal": {"r²SCAN": 0.0, "r²SCAN+rVV10": 0.1, "PBEsol": 0.0}}, "mean_charge_levels_over_the_valence_edge_eV": {"r²SCAN": {"+2/0": 0.31}, "r²SCAN+rVV10": {"+2/0": 0.31}, "PBEsol": {"+2/0": 0.35}, "HSE06": {"+2/0": 0.5}, "DD-PBE0": {"+2/0": 0.55}}, "methods_agree_on": {"the_stablest_charge": true, "the_sign_from_its_crystal": true, "the_sign_from_the_free_atom": true}, "by_charge": {"0": {"mean_from_its_crystal_eV": {"r²SCAN": -3.81, "r²SCAN+rVV10": -4.06, "PBEsol": -3.53}, "mean_from_the_free_atom_eV": {"r²SCAN": -5.82, "r²SCAN+rVV10": -6.26, "PBEsol": -5.64, "HSE06": -5.37, "DD-PBE0": -5.15}, "r²SCAN_lowest_sites": {"cell 1": {"from_its_crystal_eV": -4.02, "film's_bonds_changed": {"broken": {"Ge–Se": 4}, "made": {"Ge–Se": 2, "Ge–Ge": 1}}, "neighbours_Å": "Se 3.22, Se 3.28, Se 3.35, Se 3.36, Se 3.46, Se 3.51, Ge 3.61, Se 3.72, Ge 3.85, Se 3.89", "guest's_Bader_charge_e": 1.49, "cell's_moment_μB": 0, "atoms_within_3.6_Å_of_the_guest_xyz": "Se 0.60 3.16 0.13; Se 1.55 -2.76 0.88; Se -2.85 1.37 -1.12; Se -2.07 -2.09 1.62; Se -0.25 1.13 3.26; Se 3.49 0.36 0.13"}, "cell 2": {"from_its_crystal_eV": -3.6, "film's_bonds_changed": {"broken": {"Ge–Se": 3}, "made": {"Ge–Ge": 1, "Ge–Se": 1}}, "neighbours_Å": "Se 3.17, Ge 3.22, Se 3.25, Se 3.26, Se 3.34, Se 3.40, Se 3.46, Se 3.46, Se 3.63, Ge 3.64", "guest's_Bader_charge_e": 1.43, "cell's_moment_μB": 0, "atoms_within_3.6_Å_of_the_guest_xyz": "Se -3.13 -0.51 -0.06; Ge -0.51 2.92 -1.26; Se 2.66 -0.25 -1.85; Se -0.28 -2.11 2.47; Se -1.46 2.29 1.93; Se 1.67 2.96 -0.06; Se -0.57 -3.19 -1.22; Se 2.08 0.70 2.68"}}}, "+2": {"mean_from_its_crystal_eV": {"r²SCAN": -3.45, "r²SCAN+rVV10": -3.71, "PBEsol": -3.44}, "mean_from_the_free_atom_eV": {"r²SCAN": -5.46, "r²SCAN+rVV10": -5.9, "PBEsol": -5.55, "HSE06": -5.05, "DD-PBE0": -4.95}, "r²SCAN_lowest_sites": {"cell 1": {"from_its_crystal_eV": -3.47, "charge_correction_in_that_eV": 0.46, "film's_bonds_changed": {"broken": {"Ge–Se": 1}}, "neighbours_Å": "Se 3.17, Se 3.31, Se 3.34, Se 3.38, Se 3.43, Ge 3.46, Se 3.54, Se 3.74", "guest's_Bader_charge_e": 1.5, "cell's_moment_μB": 0, "atoms_within_3.6_Å_of_the_guest_xyz": "Se 0.53 3.12 0.14; Se 1.39 -2.98 0.39; Se -2.88 1.28 -1.12; Se -2.11 -2.16 1.53; Se -0.35 1.03 3.25; Ge 1.23 -2.42 -2.15; Se 3.52 0.03 0.30"}, "cell 2": {"from_its_crystal_eV": -3.43, "charge_correction_in_that_eV": 0.47, "film's_bonds_changed": {"broken": {"Ge–Ge": 1}, "made": {"Ge–Se": 1}}, "neighbours_Å": "Se 3.17, Se 3.24, Se 3.27, Ge 3.35, Se 3.41, Se 3.42, Se 3.53, Se 3.65, Ge 3.79", "guest's_Bader_charge_e": 1.47, "cell's_moment_μB": 0, "atoms_within_3.6_Å_of_the_guest_xyz": "Se 0.39 -1.70 -2.65; Se -1.81 2.69 0.02; Se 1.70 2.33 1.54; Ge -0.17 -3.27 0.73; Se 0.77 1.83 -2.77; Se 3.32 -0.85 0.07; Se -2.07 -0.76 2.76"}}}}, "charges_with_no_value": {"+1": "In r²SCAN a hole lies in the film, or in a new bond between its anions, in most or all of the cells."}, "doubts": ["Some of these results are doubtful; see the notes after them."], "notes_on_the_results": {"doubts": ["No lower charge than the stablest was tried."]}, "run_times": ["the guest's starting places, by geometry alone, 2 runs: 7 to 8 s each on 4 vCPUs (AMD EPYC 9755).", "relaxations with a learned potential, and not DFT, 12 runs (105 atoms): 3 to 21 s each on one shared H100.", "relaxations at each charge, in r²SCAN at the searches' cutoff, in our DFT code, 2 runs (105 atoms): 69 to 75 s each on one H100.", "single points in r²SCAN, then r²SCAN+rVV10, then PBEsol, with the search for lower states, in our DFT code, 6 runs (104 to 105 atoms): 242 to 589 s each on 8 vCPUs (AMD EPYC, AMD EPYC 9755).", "single points in HSE06, then DD-PBE0, with the search for lower states, in our DFT code, 2 runs (104 atoms): 42 to 49 s each on one H200.", "single points in HSE06, then DD-PBE0, with the search for lower states, in our DFT code, 4 runs (105 atoms): 45 to 62 s each on one H100.", "relaxations of the film with the guest taken out, in r²SCAN at the searches' cutoff, in our DFT code, 2 runs (104 atoms): 454 to 543 s each on 4 vCPUs (AMD EPYC 9755).", "single points in r²SCAN, with the search for lower states, in our DFT code, 2 runs (104 atoms): 185 to 216 s each on 8 vCPUs (AMD EPYC 9755).", "relaxations at each charge, in r²SCAN at the searches' cutoff, in our DFT code (105 atoms): 251 s on 4 vCPUs (AMD EPYC 9755).", "the free atom in r²SCAN, in our DFT code (1 atoms): 441 s on 8 vCPUs (AMD EPYC).", "the free atom in r²SCAN+rVV10, in our DFT code (1 atoms): 303 s on 8 vCPUs (AMD EPYC).", "the free atom in PBEsol, in our DFT code (1 atoms): 15 s on 8 vCPUs (AMD EPYC).", "the free atom in HSE06, in our DFT code (1 atoms): 33 s on 8 vCPUs (AMD EPYC).", "the free atom in DD-PBE0, in our DFT code (1 atoms): 84 s on 8 vCPUs (AMD EPYC 9755).", "the guest's own crystal, relaxed in r²SCAN, in our DFT code (1 atoms): 53 s on 8 vCPUs (AMD EPYC).", "the guest's own crystal, relaxed in r²SCAN+rVV10, in our DFT code (1 atoms): 241 s on 8 vCPUs (AMD EPYC).", "the guest's own crystal, relaxed in PBEsol, in our DFT code (1 atoms): 17 s on 8 vCPUs (AMD EPYC)."]}